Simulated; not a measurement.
{"formula": "K4I2O9", "space_group": "P6_3/mmc", "property": "refractive index and optical absorption", "method": {"name": "r²SCAN by independent particles, moved to HSE06's gap, without excitons, local fields, phonons or spin–orbit coupling", "program": "dft", "known_error": "In our tests on 54 crystals with direct gaps over 1.2 eV, it missed the refractive index measured below the gap by 3% on average, while Abbe numbers were about a quarter too high, and absorption near the edge was often only half the measured."}, "notes": ["If p, d or f levels of I form a band edge, spin–orbit coupling mixes them, which can brighten a weak or forbidden transition, though not one that parity forbids.", "The remaining notes are on the crystal's structure and ground state.", "The gap in r²SCAN is typically 20 to 30% too narrow, by our tests."], "structure": {"cell": {"a": 6.102, "c": 15.942}, "sites": [["K", "2a", 0, 0, 0], ["K", "2b", 0, 0, 0.25], ["K", "4f", "1/3", "2/3", 0.1104], ["I", "4f", "1/3", "2/3", 0.6595], ["O", "6h", 0.5315, 0.063, 0.25], ["O", "12k", 0.1828, 0.3656, 0.6066]], "relaxed_in": "r²SCAN", "starting_structure": "a measured one from the Crystallography Open Database"}, "values": {"refractive_index_at_long_wavelengths": 1.67, "electronic_permittivity": 2.8, "refractive_index_at_589_nm": 1.7, "refractive_index_at_589_nm_by_polarisation": {"across c": 1.68, "along c": 1.73}, "birefringence_at_long_wavelengths": 0.041, "birefringence_at_589_nm": 0.047, "abbe_number": 40, "onset_of_direct_absorption_at_1_per_μm_eV": 5.14, "onset_above_band_gap_eV": 1.12, "onset_of_direct_absorption_at_10_per_μm_eV": 5.26, "direct_absorption_at_589_nm_per_μm": 0, "efficiency_of_an_ideal_solar_cell_0.5_μm_thick_by_direct_absorption_percent": 0.0}, "ground_state": {"method": "r²SCAN", "program": "dft", "energy_above_hull_meV_per_atom": 0, "magnetic_order": "none"}, "notes_on_the_results": {"notes": ["Every transition is moved up by 1.19 eV, which makes the least direct gap 4.02 eV, as in HSE06. That is also its band gap.", "The transition across r²SCAN's least direct gap, at Γ, is forbidden or nearly so: its Kane energy 2|p|²/m is under 0.01 eV. The first transition at that point whose mean Kane energy is 1 eV or more lies 1.18 eV higher.", "Direct absorption that is under 1 per μm, but can still matter in a thick piece, begins at the least direct gap of 4.02 eV.", "The polarisations' onsets lie close together: their spread, from where one reaches 1 per μm to where all do, is 0.04 eV.", "Up to 11 eV, the mean ε₂, smoothed, has 5 peaks, of which the lowest in energy and the most prominent are 3.4 at 6.0 eV, 3.5 at 9.5 eV, 4.2 at 10.1 eV and 8.2 at 10.9 eV.", "The onsets share the error of HSE06's gap. In our tests on crystals other than halides to which it gave 4 to 6 eV, HSE06 missed 14 measured band gaps by 0.4 eV on average, nearly always too narrow, and 28 edges of absorption by as much, either way."]}, "run_times": {"this_property": ["HSE06 single point with band energies (30 atoms, 32 k-points, bands at 2 k-points): 67 s on 16 vCPUs (AMD EPYC).", "r²SCAN single point with independent-particle optics, 2 runs (30 atoms, 50 k-points): 29 s (1 k-point for the optics, 51 empty bands) and 13 min (103 empty bands) on 4 vCPUs (AMD EPYC).", "Together these used 72 vCPU-minutes."]}}